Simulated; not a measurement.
{"formula": "LiAlSi2O6", "space_group": "C2/c", "property": "the elastic constants, and the bulk, shear and Young's moduli", "method": {"name": "small strains, starting from the crystal as relaxed in vdW-DF2", "program": "VASP 6.6.1", "run_in": "vdW-DF2", "as_run": ["VASP strained the relaxed crystal, in vdW-DF2."], "in_general": "The cell is strained slightly along each independent direction, its atoms are relaxed, and the elastic constants are read from the stresses, in the ground state's own method and magnetic order. The moduli are Hill's means for a dense polycrystal at 0 K. They say how a perfect crystal gives at first, and nothing of when it yields or breaks. Our DFT code, VASP or ABINIT gives the forces and stresses, and our own scripts fit the constants to them. Outside our DFT code they also relax the atoms, and they correct VASP's stress for its cutoff."}, "notes": ["VASP strained the relaxed crystal, in vdW-DF2."], "values": {"bulk_modulus_in_GPa": 127, "shear_modulus_in_GPa": 71, "Young's_modulus_in_GPa": 180}, "structure": {"cell": {"a": 9.704, "b": 8.532, "c": 5.318, "beta": 110.78}, "sites": [["Li", "4e", 0, 0.2314, 0.25], ["Al", "4e", 0, 0.5967, 0.25], ["Si", "8f", 0.2058, 0.0929, 0.7379], ["O", "8f", 0.1103, 0.4169, 0.1415], ["O", "8f", 0.133, 0.2647, 0.6967], ["O", "8f", 0.1451, 0.0183, 0.4308]], "relaxed_in": "vdW-DF2", "starting_structure": "a measured one from the Crystallography Open Database"}, "notes_on_the_results": {"notes": ["Elastic constants in GPa (atoms relaxed under strains of about 1%, x along a and y in the plane of a and b): C₁₁ = 201, C₁₂ = 76.8, C₁₃ = 98.4, C₂₂ = 194, C₂₃ = 84.8, C₃₃ = 250, C₄₄ = 95.7, C₅₅ = 95.5, C₆₆ = 56.1, C₁₅ = 35.5, C₂₅ = 4.8, C₃₅ = −17.5, C₄₆ = 6.4.", "A polycrystal, by Hill's mean: bulk modulus 127 GPa, shear modulus 71.1 GPa, Young's modulus 180 GPa, Poisson's ratio 0.26."]}, "run_times": {"this_calculation": ["The learned potential PET-OMat, finite-difference Hessian to precondition DFT's relaxation, 9 runs (20 atoms): 8 to 13 s each on 4 vCPUs (AMD EPYC), summing to 97 s.", "VASP, vdW-DF2 relaxation in a fixed cell for the elastic constants, 9 runs (20 atoms, 96 k-points): from 1.7 min to 4.8 min (both of those: 3 steps) on 32 vCPUs, summing to 27 min.", "Together these used 15 vCPU-hours."]}}